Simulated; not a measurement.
{"formula": "Al5As3S3", "space_group": "Pmm2", "property": "point defect", "of": {"defect": "C on As's site", "site": ["As", "1c", 0.5, 0, 0.2621]}, "method": {"name": "r²SCAN supercell at one k-point, searched from several starting structures in PBEsol, corrected for its size, and set against HSE06's band edges", "program": "VASP 6.6.1, with our DFT code for the band edges and the permittivity, and pydefect 0.10.1 for the correction", "known_error": "Twenty-four acceptors' levels were 0.26 eV from measured ones on average, and mostly too deep; formation energies were 0.5 eV off for Schottky and Frenkel pairs, nearly all in halides, and a like calculation of neutral oxygen vacancies was 0.8 eV off."}, "notes": ["Charges from +1 to −1 were calculated, in a supercell of 55 atoms whose images lie 9.6 Å apart. There, at one mean-value k-point, away from Γ, VASP relaxed nine defect structures with PBEsol, and then, with r²SCAN, the best at each charge that the defect held. A relaxation stops, often at its first step in the second functional, once it is predicted to gain under 4 meV more in the first or 8 meV in the second, and that gain is counted. One that runs out of steps may have up to 50 meV left. The size correction (after Kumagai and Oba) uses a static permittivity of 8.0 to 9.6 by axis. Of two sites it is on the one that is lowest at a charge of −1, by 0.12 eV in PBEsol. Its other charges were started only there, and on another site its levels may differ.", "Only the nearest neighbours are listed, so longer bonds may be left out.", "The remaining notes are on the crystal's structure and ground state.", "The gap in r²SCAN is typically 20 to 30% too narrow, by our tests."], "values": {"host_band_gap_eV": 2.31, "stable_charges": [0, -1], "transition_levels": [{"charges": "0/-1", "above_valence_band_eV": 0.08, "below_conduction_band_eV": 2.23, "kind": "shallow acceptor"}], "formation_energy_with_fermi_level_at_valence_band_top_eV": {"0": 2.19, "-1": 2.27}, "formation_energy_with_fermi_level_in_mid_gap_eV": 1.11, "growth_for_these_energies": {"favours_the_defect": "most", "chemical_potentials_from_elements_at_0_K_eV": {"C": 0.0, "As": -0.28}, "in_equilibrium_with": ["the phases into which the crystal would decompose, in its place", "elemental C", "solid AlAs from the Materials Project", "solid Al₂S₃ from the Materials Project", "solid Al₄CS₄ from our own calculations"]}}, "structure": {"cell": {"a": 3.878, "b": 11.617, "c": 5.583}, "sites": [["Al", "1a", 0, 0, 0], ["Al", "2g", 0, 0.3462, 0.0311], ["Al", "2h", 0.5, 0.1755, 0.5045], ["As", "1c", 0.5, 0, 0.2621], ["As", "2g", 0, 0.178, 0.7641], ["S", "1b", 0, 0.5, 0.8066], ["S", "2h", 0.5, 0.3367, 0.2687]], "relaxed_in": "r²SCAN", "starting_structure": "a calculated one, made by putting other elements into a structure from the Materials Project or the Crystallography Open Database and relaxing it with the learned potential PET-OMat"}, "ground_state": {"method": "r²SCAN", "program": "our DFT code", "energy_above_hull_meV_per_atom": 25, "magnetic_order": "none"}, "notes_on_the_results": {"notes": ["Aligned by the mean electrostatic potential, HSE06's valence-band top lies 0.27 eV below r²SCAN's, and its conduction-band bottom 0.07 eV above r²SCAN's, whose gap is 1.97 eV with the supercell's settings. Unless it is said below, a deep level stays put while those edges move, so its depth changes by that edge's shift.", "The level (0/−1) is shallow: no deeper state of its hole was found by a search that began in PBEsol, and a hydrogen-like model with a calculated band mass of 0.41 free-electron masses binds it by roughly 0.076 eV.", "At a charge of −1, it has 4 Al at 1.99 Å, where As had 4 Al at 2.44 Å.", "These energies put the crystal 25 meV per atom above its competing phases of other formulas, which is within the functional's error, so it is taken as level with them, which narrows the chemical potentials' range or fixes them.", "With the Fermi level less than 0.04 eV below the conduction-band bottom its energy is below zero, so it would form until it had pushed the Fermi level back."]}, "run_times": {"this_property": ["Our DFT code, r²SCAN single point (11 atoms, 32 k-points): 7 s on 4 vCPUs (AMD EPYC).", "Our DFT code, HSE06 single point with band energies (11 atoms, 32 k-points, bands at 4 k-points): 83 s on 16 vCPUs (AMD EPYC).", "Our DFT code, r²SCAN single point with band energies (11 atoms, 72 k-points, bands at 4 k-points): 14 s on 4 vCPUs (AMD EPYC).", "Our DFT code, r²SCAN DFPT Γ-point phonons, permittivity and Born charges with their ground state (11 atoms, 64 k-points, further k-points of its own for the field's response): 47 s on 16 vCPUs (AMD EPYC).", "pydefect, finite-size charge corrections, 8 runs: 2 to 3 s each on 4 vCPUs, summing to 17 s.", "Its runs, timed or not, include those on the perfect crystal, and any on an element, but not those behind its hull of competing phases."]}}